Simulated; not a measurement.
{"subject": "A step of wet etching: the Si–Si bond of SiH(OSiH₃)(SiH₃)–SiH₃, attacked in water by ClO⁻, as an oxidant, with 3 further water molecules", "context": "The cluster is a free molecule that stands for one site of silicon's native oxide, with no lattice to hold it. The etchant is met in alkaline hypochlorite. Clusters and etchants are crossed systematically, so this needn't be a workable etch, and one step's rate isn't a film's etch rate.", "cluster_smiles": "[SiH3]O[SiH:1]([SiH3])[SiH3:2]", "etchant_smiles": "[O-:3][Cl:4]", "numbered_atoms": "1 is the centre, 2 leaves it, and 3 or an atom like it attacks, and parts from 4. Protons on N, O, S and halogens are free to move, so the names are of the starting forms.", "total_charge": -1, "method": {"search": "A learned potential (OrbMol-v2), with a correction for the solvent that we fitted to DFT, searched at random for the complexes, intermediates and saddles, with protons passing directly or by way of the other molecules. It kept only paths on which the named etchant breaks the named bond, though a water may bind the centre too, and which leave the cluster's other bonds whole. So an attack by another of the molecules, on another bond or on a capping group may be faster. Most of that search ran on a quicker network that we taught to copy the potential, which then refined the lowest. All structures are closed shells, so no path by way of radicals, or of the solid's own electrons and holes, was searched.", "structures_and_vibrations": "B3LYP-D4 in PySCF, in a C-PCM continuum of water with SMD's radii (but at least 2 Å for metals), then converged the lowest candidates, followed each saddle downhill to both its ends by relaxations in short steps, and gave the vibrations, by differences of its forces. Its basis is def2-SVP on H to F, and def2-TZVP on heavier atoms without the main groups' f functions, with diffuse functions on N, chalcogens and halogens. Every structure, vibration and energy here is from DFT or beyond. ", "energies": "Final energies are single points by PySCF, in the def2-TZVPD basis with density fitting, in SMD's continuum of water at 25 °C, with SMD18's radii for Br and I and at least 2 Å for each metal. Elements past Kr have def2's scalar-relativistic core potentials, and there is no other relativity, no spin–orbit coupling and no counterpoise correction. The second continuum is C-PCM, with 1.2 times the van der Waals radii (1.32 Å for H, and at least 2.4 Å for metals) and no surface tensions. The values in a vacuum are on the same structures. There most ions with two or more negative charges don't bind their last electrons, which only the basis holds in. CCSD(T) is a composite estimate of its basis limit in a vacuum, with ωB97M-V's solvation energy added: Hartree–Fock in quadruple zeta, MP2's correlation extrapolated from triple and quadruple zeta (both by PySCF), and Psi4's DLPNO-CCSD(T) less its local MP2 in triple zeta, with its normal cut-offs, but for a tight one on pairs and looser ones on triples. The bases are jun-cc-pV(n+d)Z for H, B to F and Al to Cl, cc-pwCVnZ for the d block, and aug-cc-pwCVnZ less its highest diffuse shell for the heavier p block, with core potentials from Cu on. The d block's outer cores and the heavier p block's d shells are correlated, and other cores are frozen. On 14 small reactions of ours, the local approximation was 0.014 eV (0.6% of their mean size) from canonical CCSD(T) on average, and at most 0.04 eV (3%), and bound every complex a little too weakly.", "charges_and_bond_orders": "Charges, Wiberg's bond orders (both in intrinsic atomic orbitals) and frontier levels are ωB97M-V's in SMD. Atoms are numbered by their lines in that point's own structure, and angles are in degrees.", "free_energies": "A free energy adds to each method's energy the zero-point and thermal terms of a rigid rotor and harmonic oscillator, with Grimme's free-rotor entropy for soft modes, at 1 mol/L. Each state is the lowest arrangement that was found for it, with no symmetry number or entropy of conformers, so values are for one bond. Changes of conformer and of hydrogen bonds, the moves of protons away from an intermediate's centre or within the reactants' and products' complexes, and a metal's uptake of water are all taken to be fast.", "barriers_and_rates": "The barrier is the largest rise in free energy along the path, from the separate reactants, their complex, or any intermediate that is reached before that rise's top. B3LYP-D4, with estimated thermal terms, judges which minima off the path are so reached. But where such a minimum seemed deep enough to raise the barrier, and its way in lay within about 30 kJ/mol of that top, ωB97M-V at 25 °C settles it for all methods. Every method's barrier is along the path that is lowest by ωB97M-V, which needn't be its own lowest. Rates are Eyring's, with no tunnelling or recrossing. The continuum is that of pure water at 25 °C at every temperature, which is a rough stand-in for a hot or concentrated bath, and its own entropy is counted in the energy. Bringing molecules together costs a gas's entropy here, so a barrier from the separate reactants probably grows too fast with temperature, by roughly 15 kJ/mol in 100 K, and these rates give no reliable activation energy."}, "known_errors": "These calculations missed their check against measurements, in every method. On 31 measured rates of molecules in water, ωB97M-V's barriers are 13 kJ/mol (17%) off on average, which is over a hundredfold in rate. It orders 49 of 53 clearly different pairs of molecules' rates rightly, but its differences are about as far off as the measured ones are large. Against 19 etch rates of Si, Ge and their compounds, each taken as one site's barrier, it's 27 kJ/mol (30%) off, and orders only 16 of 21 clear pairs rightly, so it doesn't predict selectivities. Its 22 activation energies are 30 kJ/mol (51%) too low on average. No molecule tested an oxidation, fluoride's attack on Si, or any bond of Si or Ge but Si–O, and nothing tested HfO₂, ZrO₂, a low-k film or any III–V compound but AlN. For Si–Si and Si–H bonds, ωB97M-V's barriers are 4 kJ/mol (5%) off on average against five etch rates of silicon, in baths with no oxidant. The products' complex is the lowest oxidised form that was found, which may lie further steps beyond the last saddle. The search sought only the transfer of the oxidant's O, and not of its Cl, which may be much faster. In our own tests, three new searches in place of the one, with an earlier and less thorough way of following them up, moved 102 barriers by 4 kJ/mol (6%) on average, 13 of them by over 10, and by at most 26. Converging and vibrating the structures again in a triple-zeta basis on every atom moved 21 smaller cases' barriers by 1.2 kJ/mol (1.4%) on average, and by at most 4. The forces leave out the grid's response. Adding it, on a finer grid, moved 34 structures' free energies by 0.3 kJ/mol on average (0.4% of a typical barrier), and by at most 3.", "separate_reactants": {"about": "The zero of every level is the cluster alone at 1 mol/L, and the etchant together with its waters at 1 mol/L, each in the continuum.", "cluster": {"centre": "Si3", "centre's_charge": 0.69, "centre's_neighbours": [{"atoms": "Si3–Si5", "group": "SiH₃, which leaves", "length_ang": 2.353, "bond_order": 0.96, "charge": 0.36}, {"atoms": "Si3–O2", "group": "O(Si)", "length_ang": 1.66, "bond_order": 0.72, "charge": -1.01, "hydrogen_bonds_accepted": 0, "angle_from_the_leaving_atom": 110}, {"atoms": "Si3–Si4", "group": "SiH₃", "length_ang": 2.354, "bond_order": 0.96, "charge": 0.35, "angle_from_the_leaving_atom": 111}, {"atoms": "Si3–H9", "group": "H", "length_ang": 1.487, "bond_order": 0.92, "charge": -0.14, "angle_from_the_leaving_atom": 110}], "highest_filled_eV": -9.36, "lowest_empty_eV": 0.817}, "etchant_with_its_waters": {"molecules": "OCl⁻ + 3 H₂O", "highest_filled_eV": -9.177, "imaginary_modes_counted_as_real_per_cm": ["35i"]}}, "mechanism": "oxidation in one step", "lowest_path_found": [{"point": "the reactants' complex", "molecules": "Si₄H₁₀O + OCl⁻ + 3 H₂O", "free_energy_at_25_C_kJ_per_mol": {"ωB97M-V": 32.7, "PBE0-D3(BJ)": 34.7, "r²SCAN-D4": 33.7, "LC-ωPBE-D3(BJ)": 34.3}, "centre": "Si3", "centre's_charge": 0.66, "centre's_neighbours": [{"atoms": "Si3–Si5", "group": "SiH₃, which leaves", "length_ang": 2.357, "bond_order": 0.96, "charge": 0.35}, {"atoms": "Si3–O2", "group": "O(Si)", "length_ang": 1.666, "bond_order": 0.71, "charge": -1.0, "hydrogen_bonds_accepted": 1, "angle_from_the_leaving_atom": 112}, {"atoms": "Si3–Si4", "group": "SiH₃", "length_ang": 2.349, "bond_order": 0.98, "charge": 0.38, "angle_from_the_leaving_atom": 111}, {"atoms": "Si3–H14", "group": "H", "length_ang": 1.492, "bond_order": 0.91, "charge": -0.15, "angle_from_the_leaving_atom": 107}]}, {"point": "saddle 1", "what": "Between the two ends of its descents, Si3–O6 forms, Si5–O6 forms, Si3–Si5 breaks and O6–Cl7 breaks.", "unstable_mode_per_cm": "102i", "that_mode_mostly_changes": ["Si3–O6"], "free_energy_at_25_C_kJ_per_mol": {"ωB97M-V": 43.0, "PBE0-D3(BJ)": 49.1, "r²SCAN-D4": 41.9, "LC-ωPBE-D3(BJ)": 51.8}, "centre": "Si3", "centre's_charge": 0.76, "centre's_neighbours": [{"atoms": "Si3–Si5", "group": "SiH₃, which leaves", "length_ang": 2.358, "bond_order": 0.93, "charge": 0.33}, {"atoms": "Si3–O2", "group": "O(Si)", "length_ang": 1.663, "bond_order": 0.7, "charge": -1.01, "hydrogen_bonds_accepted": 0, "angle_from_the_leaving_atom": 117}, {"atoms": "Si3–Si4", "group": "SiH₃", "length_ang": 2.387, "bond_order": 0.89, "charge": 0.28, "angle_from_the_leaving_atom": 100}, {"atoms": "Si3–O6", "group": "O(Cl)", "length_ang": 2.322, "bond_order": 0.17, "charge": -0.73, "hydrogen_bonds_accepted": 2, "angle_from_the_leaving_atom": 77}, {"atoms": "Si3–H14", "group": "H", "length_ang": 1.484, "bond_order": 0.89, "charge": -0.16, "angle_from_the_leaving_atom": 120}], "other_changing_bonds": [{"atoms": "Si5–O6", "length_ang": 2.919, "bond_order": 0}]}, {"point": "the products' complex", "molecules": "Si₄H₁₀O₂ + Cl⁻ + 3 H₂O", "free_energy_at_25_C_kJ_per_mol": {"ωB97M-V": -470.8, "PBE0-D3(BJ)": -443.6, "r²SCAN-D4": -456.6, "LC-ωPBE-D3(BJ)": -457.0}, "centre": "Si3", "centre's_charge": 1.2, "centre's_neighbours": [{"atoms": "Si3–Si5", "group": "SiH₃(O), which leaves", "length_ang": 3.132, "bond_order": 0, "charge": 1.02}, {"atoms": "Si3–O2", "group": "O(Si)", "length_ang": 1.65, "bond_order": 0.72, "charge": -1.0, "hydrogen_bonds_accepted": 1}, {"atoms": "Si3–Si4", "group": "SiH₃", "length_ang": 2.351, "bond_order": 0.93, "charge": 0.33}, {"atoms": "Si3–O6", "group": "O(Si)", "length_ang": 1.653, "bond_order": 0.72, "charge": -1.0, "hydrogen_bonds_accepted": 1}, {"atoms": "Si3–H14", "group": "H", "length_ang": 1.476, "bond_order": 0.89, "charge": -0.16}]}], "barrier": {"at_25_C_kJ_per_mol": {"ωB97M-V": 43.0, "PBE0-D3(BJ)": 49.1, "r²SCAN-D4": 41.9, "LC-ωPBE-D3(BJ)": 51.8, "ωB97M-V in C-PCM": 40.9}, "range_over_the_methods_kJ_per_mol": 10.9, "that_range_as_percent_of_ωB97M-V's_barrier": 25, "by_ωB97M-V_it_runs": "from the separate reactants to saddle 1", "its_parts_by_ωB97M-V_kJ_per_mol": {"energy_in_a_vacuum": -86.4, "the_continuum": 56.9, "zero_point_energy": 11.3, "thermal_enthalpy": -3.2, "minus_T_times_entropy": 64.4}, "the_same_rise_by_the_structures'_B3LYP-D4_kJ_per_mol": 55.1}, "rates": [{"celsius": 25, "barrier_by_ωB97M-V_kJ_per_mol": 43.0, "log10_of_the_rate_per_second_with_1_mol_per_L_of_etchant": {"ωB97M-V": 5.3, "PBE0-D3(BJ)": 4.2, "r²SCAN-D4": 5.5, "LC-ωPBE-D3(BJ)": 3.7, "ωB97M-V in C-PCM": 5.6}, "log10_of_the_dilute_rate_constant_from_the_separate_reactants_by_ωB97M-V_L_per_mol_s": 5.3}, {"celsius": 80, "barrier_by_ωB97M-V_kJ_per_mol": 54.2, "log10_of_the_rate_per_second_with_1_mol_per_L_of_etchant": {"ωB97M-V": 4.8, "PBE0-D3(BJ)": 3.9, "r²SCAN-D4": 5.0, "LC-ωPBE-D3(BJ)": 3.5, "ωB97M-V in C-PCM": 5.2}}], "another_path": {"mechanism": "oxidation in several steps", "points": ["the reactants' complex", {"point": "saddle 2", "what": "Between the two ends of its descents, Si3–O6 forms.", "unstable_mode_per_cm": "87i", "that_mode_mostly_changes": ["Si3–O6"], "free_energy_at_25_C_kJ_per_mol": {"ωB97M-V": 37.4, "PBE0-D3(BJ)": 45.5, "r²SCAN-D4": 37.6, "LC-ωPBE-D3(BJ)": 46.9}, "centre": "Si3", "centre's_charge": 0.71, "centre's_neighbours": [{"atoms": "Si3–Si5", "group": "SiH₃, which leaves", "length_ang": 2.352, "bond_order": 0.94, "charge": 0.34}, {"atoms": "Si3–O2", "group": "O(Si)", "length_ang": 1.675, "bond_order": 0.69, "charge": -1.0, "hydrogen_bonds_accepted": 0, "angle_from_the_leaving_atom": 118}, {"atoms": "Si3–Si4", "group": "SiH₃", "length_ang": 2.348, "bond_order": 0.96, "charge": 0.36, "angle_from_the_leaving_atom": 120}, {"atoms": "Si3–O6", "group": "O(Cl)", "length_ang": 2.271, "bond_order": 0.19, "charge": -0.72, "hydrogen_bonds_accepted": 2, "angle_from_the_leaving_atom": 82}, {"atoms": "Si3–H14", "group": "H", "length_ang": 1.527, "bond_order": 0.81, "charge": -0.23, "angle_from_the_leaving_atom": 95}]}, {"point": "intermediate 1", "what": "an adduct", "molecules": "Si₄H₁₀O₂Cl⁻ + 3 H₂O", "free_energy_at_25_C_kJ_per_mol": {"ωB97M-V": 18.8, "PBE0-D3(BJ)": 26.8, "r²SCAN-D4": 19.2, "LC-ωPBE-D3(BJ)": 28.4}, "centre": "Si3", "centre's_charge": 0.69, "centre's_neighbours": [{"atoms": "Si3–Si5", "group": "SiH₃, which leaves", "length_ang": 2.372, "bond_order": 0.91, "charge": 0.34}, {"atoms": "Si3–O2", "group": "O(Si)", "length_ang": 1.818, "bond_order": 0.47, "charge": -1.02, "hydrogen_bonds_accepted": 1, "angle_from_the_leaving_atom": 91}, {"atoms": "Si3–Si4", "group": "SiH₃", "length_ang": 2.357, "bond_order": 0.95, "charge": 0.33, "angle_from_the_leaving_atom": 132}, {"atoms": "Si3–O6", "group": "O(Cl)", "length_ang": 1.917, "bond_order": 0.41, "charge": -0.72, "hydrogen_bonds_accepted": 1, "angle_from_the_leaving_atom": 80}, {"atoms": "Si3–H14", "group": "H", "length_ang": 1.494, "bond_order": 0.89, "charge": -0.17, "angle_from_the_leaving_atom": 115}]}, {"point": "saddle 3", "what": "Between the two ends of its descents, Si5–O6 forms, Si3–Si5 breaks and O6–Cl7 breaks.", "unstable_mode_per_cm": "358i", "that_mode_mostly_changes": ["O6–Cl7", "Si5–O6"], "free_energy_at_25_C_kJ_per_mol": {"ωB97M-V": 45.6, "PBE0-D3(BJ)": 42.0, "r²SCAN-D4": 18.9, "LC-ωPBE-D3(BJ)": 69.7}, "centre": "Si3", "centre's_charge": 0.79, "centre's_neighbours": [{"atoms": "Si3–Si5", "group": "SiH₃, which leaves", "length_ang": 2.446, "bond_order": 0.74, "charge": 0.37}, {"atoms": "Si3–O2", "group": "O(Si)", "length_ang": 1.782, "bond_order": 0.5, "charge": -1.02, "hydrogen_bonds_accepted": 1, "angle_from_the_leaving_atom": 92}, {"atoms": "Si3–Si4", "group": "SiH₃", "length_ang": 2.355, "bond_order": 0.94, "charge": 0.33, "angle_from_the_leaving_atom": 133}, {"atoms": "Si3–O6", "group": "O(Cl)", "length_ang": 1.815, "bond_order": 0.5, "charge": -0.68, "hydrogen_bonds_accepted": 1, "angle_from_the_leaving_atom": 69}, {"atoms": "Si3–H14", "group": "H", "length_ang": 1.494, "bond_order": 0.88, "charge": -0.18, "angle_from_the_leaving_atom": 114}], "other_changing_bonds": [{"atoms": "Si5–O6", "length_ang": 2.464, "bond_order": 0.15}, {"atoms": "O6–Cl7", "length_ang": 1.876, "bond_order": 0.8}]}, "the products' complex"], "barrier_at_25_C_kJ_per_mol": {"ωB97M-V": 45.6, "PBE0-D3(BJ)": 45.5, "r²SCAN-D4": 37.6, "LC-ωPBE-D3(BJ)": 69.7, "ωB97M-V in C-PCM": 42.6}}, "a_third_path": {"mechanism": "oxidation in several steps", "points": ["the reactants' complex", {"point": "saddle 4", "what": "Between the two ends of its descents, Si5–O6 forms.", "unstable_mode_per_cm": "68i", "that_mode_mostly_changes": ["Si5–O6"], "free_energy_at_25_C_kJ_per_mol": {"ωB97M-V": 42.3, "PBE0-D3(BJ)": 47.7, "r²SCAN-D4": 42.1, "LC-ωPBE-D3(BJ)": 48.4}, "centre": "Si3", "centre's_charge": 0.64, "centre's_neighbours": [{"atoms": "Si3–Si5", "group": "SiH₃(O), which leaves", "length_ang": 2.341, "bond_order": 0.95, "charge": 0.42}, {"atoms": "Si3–O2", "group": "O(Si)", "length_ang": 1.664, "bond_order": 0.7, "charge": -1.0, "hydrogen_bonds_accepted": 0, "angle_from_the_leaving_atom": 119}, {"atoms": "Si3–Si4", "group": "SiH₃", "length_ang": 2.358, "bond_order": 0.96, "charge": 0.34, "angle_from_the_leaving_atom": 108}, {"atoms": "Si3–H14", "group": "H", "length_ang": 1.492, "bond_order": 0.91, "charge": -0.15, "angle_from_the_leaving_atom": 106}], "other_changing_bonds": [{"atoms": "Si5–O6", "length_ang": 2.316, "bond_order": 0.16}]}, {"point": "intermediate 2", "what": "an intermediate with the bond whole", "molecules": "Si₄H₁₀O₂Cl⁻ + 3 H₂O", "free_energy_at_25_C_kJ_per_mol": {"ωB97M-V": 39.8, "PBE0-D3(BJ)": 42.3, "r²SCAN-D4": 31.0, "LC-ωPBE-D3(BJ)": 52.8}, "centre": "Si3", "centre's_charge": 0.6, "centre's_neighbours": [{"atoms": "Si3–Si5", "group": "SiH₃(O), which leaves", "length_ang": 2.363, "bond_order": 0.88, "charge": 0.52}, {"atoms": "Si3–O2", "group": "O(Si)", "length_ang": 1.681, "bond_order": 0.68, "charge": -1.0, "hydrogen_bonds_accepted": 1, "angle_from_the_leaving_atom": 119}, {"atoms": "Si3–Si4", "group": "SiH₃", "length_ang": 2.354, "bond_order": 0.97, "charge": 0.35, "angle_from_the_leaving_atom": 110}, {"atoms": "Si3–H14", "group": "H", "length_ang": 1.495, "bond_order": 0.9, "charge": -0.16, "angle_from_the_leaving_atom": 106}]}, {"point": "saddle 5", "what": "Between the two ends of its descents, Si3–O6 forms, Si3–Si5 breaks and O6–Cl7 breaks.", "unstable_mode_per_cm": "212i", "that_mode_mostly_changes": ["O6–Cl7", "Si3–O6", "Si5–O6"], "free_energy_at_25_C_kJ_per_mol": {"ωB97M-V": 47.6, "PBE0-D3(BJ)": 45.2, "r²SCAN-D4": 26.5, "LC-ωPBE-D3(BJ)": 66.8}, "centre": "Si3", "centre's_charge": 0.6, "centre's_neighbours": [{"atoms": "Si3–Si5", "group": "SiH₃(O), which leaves", "length_ang": 2.384, "bond_order": 0.82, "charge": 0.56}, {"atoms": "Si3–O2", "group": "O(Si)", "length_ang": 1.681, "bond_order": 0.67, "charge": -1.0, "hydrogen_bonds_accepted": 1, "angle_from_the_leaving_atom": 122}, {"atoms": "Si3–Si4", "group": "SiH₃", "length_ang": 2.354, "bond_order": 0.97, "charge": 0.35, "angle_from_the_leaving_atom": 109}, {"atoms": "Si3–O6", "group": "O(Cl)(Si)", "length_ang": 2.711, "bond_order": 0.09, "charge": -0.71, "hydrogen_bonds_accepted": 1, "angle_from_the_leaving_atom": 42}, {"atoms": "Si3–H14", "group": "H", "length_ang": 1.495, "bond_order": 0.9, "charge": -0.16, "angle_from_the_leaving_atom": 104}], "other_changing_bonds": [{"atoms": "Si5–O6", "length_ang": 1.841, "bond_order": 0.4}, {"atoms": "O6–Cl7", "length_ang": 1.806, "bond_order": 0.88}]}, "the products' complex"], "barrier_at_25_C_kJ_per_mol": {"ωB97M-V": 47.6, "PBE0-D3(BJ)": 47.7, "r²SCAN-D4": 42.1, "LC-ωPBE-D3(BJ)": 66.8, "ωB97M-V in C-PCM": 43.5}}, "net_reaction": {"about": "That bond's reaction with the neutral reagent, between separate molecules in the continuum with no explicit water, each at 1 mol/L but for water, which is pure. The path's own products may differ from these, as by taking up water. Against eight measured equilibria, ωB97M-V's net reactions are 28 kJ/mol (109%) too favourable for the four in which HF replaces a borate's OH, and 6 (47%) off on average for the rest.", "smiles": "OCl + [SiH3]O[SiH]([SiH3])[SiH3] >> Cl + [SiH3]O[SiH]([SiH3])O[SiH3]", "free_energy_at_25_C_kJ_per_mol": {"ωB97M-V": -443.3, "PBE0-D3(BJ)": -417.6, "r²SCAN-D4": -433.5, "LC-ωPBE-D3(BJ)": -436.1, "CCSD(T)": -446.6}}, "starts_in_the_search": 8693, "series": ["SiH–SiH₃, with SiH₃ or OSiH₃ on the centre, in which what changes is the number of OSiH₃ groups on the centre", "SiH(OSiH₃)(SiH₃)–SiH₃ with each etchant"], "structures_ang": {"the separate cluster": ["Si -1.988 0.115 1.607", "O -0.361 0.259 1.408", "Si 0.910 0.146 0.347", "Si 0.977 -1.999 -0.621", "Si 0.717 1.803 -1.314", "H -2.421 -1.257 1.243", "H -2.692 1.095 0.742", "H -2.300 0.384 3.029", "H 2.152 0.371 1.133", "H 2.162 -2.101 -1.514", "H 1.068 -3.056 0.421", "H -0.248 -2.240 -1.430", "H 0.690 3.165 -0.717", "H -0.537 1.604 -2.089", "H 1.871 1.711 -2.247"], "the reactants' complex": ["Si -1.164 1.751 -2.337", "O 0.152 1.387 -1.403", "Si 1.520 0.436 -1.436", "Si 2.679 0.615 0.600", "Si 1.037 -1.819 -1.923", "O -1.343 -0.553 1.479", "Cl -2.074 -0.904 -0.014", "O 0.125 -2.621 2.272", "O -3.211 -0.390 3.362", "O -0.528 1.992 1.380", "H -1.677 0.536 -3.011", "H -0.762 2.742 -3.367", "H -2.198 2.338 -1.459", "H 2.404 0.949 -2.522", "H 1.974 -0.084 1.702", "H 4.004 -0.035 0.404", "H 2.901 2.035 0.981", "H 0.721 -2.597 -0.700", "H -0.088 -1.947 -2.886", "H 2.254 -2.413 -2.544", "H -0.418 -1.847 1.943", "H 0.765 -2.787 1.563", "H -2.525 -0.437 2.633", "H -3.475 0.540 3.392", "H -0.239 2.070 0.456", "H -0.835 1.043 1.436"], "saddle 1": ["Si -1.107 1.885 -2.226", "O -1.607 0.505 -1.501", "Si -1.218 -0.762 -0.496", "Si -2.097 -2.530 -1.838", "Si 1.052 -1.397 -0.429", "O -0.267 0.867 0.858", "Cl -1.294 2.173 1.263", "O 2.773 0.876 3.192", "O 0.175 -0.226 3.266", "O 2.132 2.066 0.721", "H -0.977 1.630 -3.685", "H -2.124 2.945 -2.025", "H 0.204 2.344 -1.713", "H -2.059 -0.881 0.721", "H -3.544 -2.367 -2.181", "H -1.381 -2.663 -3.144", "H -1.978 -3.864 -1.171", "H 1.812 -0.530 -1.374", "H 1.195 -2.798 -0.917", "H 1.720 -1.323 0.896", "H 2.670 1.314 2.318", "H 1.903 0.435 3.320", "H -0.018 0.133 2.354", "H 0.197 -1.188 3.154", "H 2.599 1.737 -0.061", "H 1.239 1.619 0.698"], "the products' complex": ["Si 0.960 0.120 -2.418", "O -0.090 0.576 -1.214", "Si -0.068 1.176 0.322", "Si 0.983 3.279 0.341", "Si 2.253 -0.185 1.926", "O 0.747 0.114 1.292", "Cl -0.705 -3.420 -1.320", "O -2.578 -0.950 -1.683", "O -0.932 -2.273 1.578", "O -3.485 -1.214 0.988", "H 1.640 1.331 -2.939", "H 0.168 -0.519 -3.488", "H 1.971 -0.815 -1.874", "H -1.470 1.196 0.783", "H 2.321 3.188 -0.300", "H 0.151 4.249 -0.418", "H 1.146 3.765 1.735", "H 3.073 1.045 1.817", "H 2.085 -0.572 3.343", "H 2.883 -1.287 1.164", "H -2.032 -1.773 -1.629", "H -1.913 -0.243 -1.601", "H -0.813 -2.667 0.678", "H -0.369 -1.478 1.565", "H -2.636 -1.585 1.317", "H -3.290 -1.058 0.038"], "saddle 2": ["Si 0.333 -0.216 -3.139", "O -1.051 0.035 -2.294", "Si -1.620 -0.266 -0.747", "Si -2.756 1.445 0.391", "Si -0.701 -2.069 0.451", "O 0.304 0.730 -0.067", "Cl 0.492 2.380 -0.476", "O 0.343 0.672 2.636", "O 3.088 0.069 2.574", "O 2.834 -0.196 -0.217", "H 1.092 -1.357 -2.567", "H -0.047 -0.546 -4.535", "H 1.197 0.987 -3.159", "H -2.884 -1.022 -1.154", "H -3.917 0.800 1.074", "H -2.010 2.211 1.421", "H -3.328 2.427 -0.576", "H -1.668 -2.416 1.533", "H 0.635 -1.904 1.076", "H -0.623 -3.253 -0.453", "H 0.289 0.726 1.643", "H 0.057 1.542 2.951", "H 2.149 0.313 2.731", "H 3.114 -0.069 1.601", "H 2.797 -1.123 -0.493", "H 1.883 0.101 -0.203"], "intermediate 1": ["Si 0.517 -0.987 3.151", "O 0.408 -0.380 1.637", "Si -0.358 -1.059 0.135", "Si -2.009 0.620 0.234", "Si 1.747 -1.147 -0.955", "O -0.912 -1.721 -1.577", "Cl -2.477 -2.436 -1.700", "O 1.016 2.382 -1.806", "O 1.445 2.069 0.997", "O -0.749 0.574 -3.111", "H 1.223 -0.002 4.011", "H 1.275 -2.268 3.173", "H -0.827 -1.250 3.735", "H -0.784 -2.335 0.786", "H -1.409 1.981 0.308", "H -2.788 0.448 1.497", "H -2.996 0.646 -0.880", "H 1.751 -0.969 -2.431", "H 2.304 -2.509 -0.694", "H 2.726 -0.180 -0.390", "H 0.367 1.736 -2.158", "H 1.081 2.220 -0.841", "H 1.083 1.194 1.283", "H 0.875 2.722 1.430", "H -1.644 0.931 -3.204", "H -0.863 -0.281 -2.631"], "saddle 3": ["Si 1.256 -0.661 3.127", "O 0.483 -0.179 1.764", "Si -0.252 -1.115 0.437", "Si -2.202 0.203 0.511", "Si 1.794 -0.968 -0.896", "O -0.480 -1.868 -1.198", "Cl -1.979 -2.933 -1.567", "O 0.192 2.447 -1.829", "O 1.071 2.429 0.850", "O -1.006 0.225 -2.967", "H 1.815 0.536 3.803", "H 2.367 -1.599 2.810", "H 0.326 -1.351 4.059", "H -0.381 -2.394 1.199", "H -2.911 -0.047 1.802", "H -3.187 -0.039 -0.579", "H -1.883 1.657 0.491", "H 1.709 -0.515 -2.308", "H 2.446 -2.307 -0.892", "H 2.740 -0.037 -0.212", "H -0.453 3.166 -1.910", "H -0.263 1.658 -2.212", "H 0.866 1.537 1.203", "H 0.748 2.404 -0.078", "H -1.970 0.309 -3.019", "H -0.847 -0.557 -2.389"], "saddle 4": ["Si 1.065 2.319 -1.125", "O -0.150 1.362 -0.566", "Si -0.847 0.722 0.803", "Si -0.079 1.884 2.707", "Si -0.642 -1.573 1.216", "O 0.811 -1.555 -0.588", "Cl 1.406 -3.106 -0.959", "O -2.980 -2.273 -2.214", "O 2.810 -0.182 0.542", "O -0.693 -0.797 -2.630", "H 1.792 2.938 0.010", "H 0.471 3.385 -1.967", "H 1.999 1.518 -1.949", "H -2.310 0.994 0.688", "H -0.228 3.357 2.543", "H -0.872 1.469 3.896", "H 1.353 1.598 2.985", "H 0.571 -2.087 1.898", "H -1.346 -2.563 0.362", "H -1.606 -1.504 2.401", "H -2.165 -1.733 -2.361", "H -2.872 -2.624 -1.317", "H 3.400 0.111 -0.167", "H 2.092 -0.697 0.080", "H -0.094 -1.091 -1.880", "H -0.887 0.127 -2.410"], "intermediate 2": ["Si -1.909 -0.120 -1.590", "O -1.512 -0.079 0.018", "Si -0.800 1.033 1.059", "Si 0.399 -0.157 2.699", "Si 0.566 2.739 0.160", "O 0.470 1.592 -1.367", "Cl 1.052 2.145 -2.914", "O 0.873 -3.084 -0.831", "O 2.033 -0.618 -0.993", "O -1.331 -2.820 0.837", "H -0.824 -0.687 -2.418", "H -3.077 -1.034 -1.683", "H -2.317 1.213 -2.087", "H -1.922 1.731 1.756", "H 1.103 0.812 3.583", "H -0.468 -1.006 3.561", "H 1.427 -1.032 2.075", "H 2.061 2.689 0.145", "H 0.468 3.412 1.566", "H -0.010 3.889 -0.601", "H 1.264 -2.177 -0.908", "H 0.586 -3.309 -1.729", "H 1.447 0.173 -1.112", "H 2.506 -0.453 -0.164", "H -1.541 -1.881 0.678", "H -0.546 -2.970 0.260"], "saddle 5": ["Si -1.927 -0.169 -1.599", "O -1.525 -0.103 0.007", "Si -0.792 1.027 1.013", "Si 0.395 -0.141 2.677", "Si 0.610 2.753 0.154", "O 0.442 1.659 -1.316", "Cl 1.089 2.165 -2.925", "O 0.858 -3.076 -0.826", "O 2.009 -0.601 -1.006", "O -1.328 -2.835 0.868", "H -0.815 -0.682 -2.426", "H -3.056 -1.128 -1.690", "H -2.382 1.150 -2.095", "H -1.905 1.765 1.685", "H 1.114 0.830 3.547", "H -0.487 -0.962 3.551", "H 1.407 -1.044 2.068", "H 2.106 2.725 0.153", "H 0.480 3.295 1.614", "H 0.056 3.969 -0.516", "H 1.243 -2.167 -0.908", "H 0.564 -3.303 -1.721", "H 1.429 0.193 -1.103", "H 2.513 -0.441 -0.194", "H -1.551 -1.900 0.703", "H -0.548 -2.979 0.283"]}, "run_times": ["search by a learned potential (OrbMol-v2) plus a model of solvation (26 atoms): 599 s on 32 vCPUs (Intel Xeon).", "convergence of saddles, with the descents to their ends, by B3LYP-D4 in C-PCM water, in PySCF, 6 runs (26 atoms): 593 to 1,952 s each on 8 vCPUs (AMD EPYC).", "relaxation of the lowest candidates by B3LYP-D4 in C-PCM water, in PySCF, 6 runs (26 atoms): 59 to 953 s each on 8 vCPUs (AMD EPYC, Intel Xeon).", "vibrations by B3LYP-D4 in C-PCM water, in PySCF, 11 runs (15 to 26 atoms): 169 to 1,371 s each on 16 vCPUs (AMD EPYC, Intel Xeon).", "def2-TZVPD single points in PySCF, in four functionals in SMD water, and in ωB97M-V also in C-PCM and a vacuum, 16 runs (2 to 26 atoms): 9 to 1,134 s each on 4 vCPUs (AMD EPYC).", "search by a learned potential (OrbMol-v2) plus a model of solvation, 3 runs (11 to 16 atoms): 148 to 164 s each on 16 vCPUs (AMD EPYC).", "relaxation of the lowest candidates by B3LYP-D4 in C-PCM water, in PySCF, 5 runs (2 to 16 atoms): 16 to 212 s each on 4 vCPUs (AMD EPYC, Intel Xeon).", "vibrations by B3LYP-D4 in C-PCM water, in PySCF, 3 runs (2 to 11 atoms): 7 to 135 s each on 4 vCPUs (AMD EPYC).", "search by a learned potential (OrbMol-v2) plus a model of solvation, 2 runs (2 to 3 atoms): 9 to 51 s each on 4 vCPUs (AMD EPYC)."]}